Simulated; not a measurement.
{"formula": "CaNi2", "space_group": "Fd-3m", "property": "relaxed structure and formation energy", "method": {"name": "r²SCAN", "program": "dft", "known_error": "On magnetic metals in our tests, it missed measured formation enthalpies by 0.08 eV per atom and volumes by 2% on average."}, "notes": ["A learned potential took the relaxation's first steps, and DFT finished it. No distortion of lower symmetry was looked for, except any that an order of spins or orbitals brings, so the crystal may be unstable against one.", "The hull is built from a list of measured and predicted phases of these elements, in the same method. Most of those were relaxed by a learned potential and then loosely by DFT, which in a few left the potential's cell as it was.", "In our tests the cohesive energies of 22 transition metals missed by 0.4 eV per atom on average, and a compound carries its elements' errors in proportion.", "The states at the Fermi level are averaged over about 0.1 eV.", "The formation energy is relative to fcc Ca and ferromagnetic fcc Ni."], "caution": "Some of these results are doubtful; see the notes after them.", "structure": {"origin_choice": 2, "cell": {"a": 7.12}, "sites": [["Ca", "8a", 0.125, 0.125, 0.125], ["Ni", "16d", 0.5, 0.5, 0.5]], "relaxed_in": "r²SCAN", "before_relaxation": {"source": "a calculated one from the Materials Project", "space_group": "Fd-3m", "origin_choice": 2, "cell": {"a": 7.125}, "sites": [["Ca", "8a", 0.125, 0.125, 0.125], ["Ni", "16d", 0.5, 0.5, 0.5]]}}, "values": {"formation_energy_eV_per_atom": -0.121, "energy_above_hull_meV_per_atom": 0, "cohesive_energy_eV_per_atom": 3.92, "band_gap_eV": 0.0, "states_at_fermi_level_per_eV_per_atom": 0.74, "unenhanced_sommerfeld_coefficient_mJ_per_K2_per_mol_of_atoms": 1.74, "density_g_per_cm3": 5.8, "volume_Å3_per_atom": 15.04, "magnetic_order": "ferromagnetic", "kind_of_order_is_decided_in_this_method": false, "net_moment_μB_per_formula_unit": 0.39, "dimensions_of_bonding": 3, "is_polar": false, "nearest_neighbours_Å": {"Ni–Ni": 2.52, "Ca–Ni": 2.95}, "neighbours": {"Ca": "12 Ni at 2.95 Å and 4 Ca at 3.08 Å", "Ni": "6 Ni at 2.52 Å and 6 Ca at 2.95 Å [icosahedron]"}, "lowest_mixture_of_other_formulas": [{"formula": "Ca5Ni13", "space_group": "R-3m", "share_of_atoms": 0.75, "formation_energy_eV_per_atom": -0.118, "structure_is_from": "our own calculations"}, {"formula": "CaNi", "space_group": "R-3m", "share_of_atoms": 0.25, "formation_energy_eV_per_atom": -0.114, "structure_is_from": "Alexandria"}], "energy_above_that_mixture_meV_per_atom": -4}, "measured": ["Measurements find no magnetic order, down to 2 K, by magnetisation and heat capacity, on a single crystal (Jesche et al., arXiv:1204.6355, 2012).", "The measured Sommerfeld coefficient is 18 mJ/K² per mole of formula units, by relaxation calorimetry, on a single crystal (Jesche et al., arXiv:1204.6355, 2012)."], "notes_on_the_results": {"notes": ["Another structure of this formula, one built by analogy with a form of MgNi₂, in space group P6_3/mmc, lies 11 meV per atom above the crystal.", "The relaxed crystal is itself among the listed phases, one from the Materials Project, and the Materials Project or the COD lists a sample in its space group.", "The magnetic order is undecided, since the lowest states are too close to rank with confidence. DFT often gives a metal weak moments that the real one lacks, so this one's may not be real."]}, "run_times": {"relaxation_and_ground_state": ["r²SCAN single point, 10 runs: from 2 s (6 atoms, 8×8×8 k-mesh, light settings) to 49 s (6 atoms, 8×8×8 k-mesh, spin-polarised, light settings) on 4 vCPUs, summing to 3.5 min.", "r²SCAN relaxation, 2 runs (6 atoms, 432 k-points, spin-polarised, 4 steps): 18 to 20 s each on 4 vCPUs (AMD EPYC).", "r²SCAN single point with band energies (6 atoms, 1,024 k-points, bands at 96 k-points, spin-polarised): 22 s on 4 vCPUs (AMD EPYC).", "Together these used 18 vCPU-minutes."]}}